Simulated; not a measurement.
{"material": "amorphous SiO₂/largely crystalline HfO₂ with an oxide layer of 50% Bi and 50% La", "family": "dipole layers between amorphous silica and largely crystalline hafnia", "design": {"dopant": "La", "codopant": "Bi", "share": 50}, "added_cations_1e14_per_cm2": {"Bi": 3.63, "La": 3.63}, "method": "Learned potentials made this structure. NEP89 quenched the two films, and PET-MAD relaxed them, and then, with every mass set to 25 u, melted the middle of the stack at 5000 K, held it at 3200 K for 4.5 ps, cooled it to 1400 K in 9 ps and then to 100 K, and relaxed it. r²SCAN at 500 eV (PAW, Γ point, dipole correction) then relaxed it for up to 12 steps, towards 0.12 eV/Å. Atoms tagged 0 stayed where the potentials put them, and those tagged 2 moved as one body. The undoped stacks' and crystalline oxides' values were calculated beforehand in the DFT code, with the same PAW files. A threshold shift is the vacuum step of a blank, which is the same stack with a layer of HfO₂, less this stack's.", "check_against_measurements": "This method missed its check: for six elements, differences between mean shifts were 0.32 V off, where 0.25 was allowed and predicting no change gives 0.44. That supports a large change's direction, and not its size. The other quantities are unchecked. No measured shift was compared for Bi.", "limits": "There is no silicon channel, gate metal or fixed charge, and the layer was put at the interface by hand. The potentials have no explicit long-range electrostatics. PET-MAD's energies favour large dipoles more than r²SCAN's do, so it probably exaggerates differences between layers. The slab's free faces can set its gap. The melt's height is fixed by an assumed volume for each oxide, which the added thickness mostly repeats.", "note": "This is one small glass. Its step scatters from glass to glass by 0.6 to 1.2 V, depending on the layer, so only the mean of many is a prediction. A state's shares are as the DFT code divides it among the atoms, and another division would give other shares.", "zero_of_the_shifts": "The blank only adds HfO₂ to HfO₂, which should shift nothing, yet its vacuum step lies 0.26 ± 0.05 V from that of the stack with no layer, for an unknown cause. So the zero of these shifts is unsure by about that much, and those from the blank were mostly more negative than the measured ones.", "threshold_shift_of_all_cells_V": {"mean": -0.727, "standard_error": 0.077, "cells": 128, "mean_from_the_stack_with_no_layer": -0.463}, "r2SCAN": {"vacuum_step_hafnia_less_silica_eV": -0.736, "slab_gap_eV": 3.71, "highest_filled_state_shares": {"O": 0.95, "Si": 0.0, "Hf": 0.03, "La": 0.01, "Bi": 0.0}, "lowest_empty_state_shares": {"O": 0.42, "Si": 0.01, "Hf": 0.15, "La": 0.12, "Bi": 0.3}, "threshold_shift_V": -0.679, "largest_force_left_eV_per_angstrom": 0.259, "dopants": {"Bi": {"effective_coordination_number": 3.82, "oxygen_bond_angstrom": 2.203, "share_of_its_oxygens_on_Si": 0.27, "share_of_its_oxygens_on_Hf": 0.67}, "La": {"effective_coordination_number": 5.2, "oxygen_bond_angstrom": 2.415, "share_of_its_oxygens_on_Si": 0.5, "share_of_its_oxygens_on_Hf": 0.7}}, "Si_O_Si_bridges": 41, "oxygens_on_one_Si": 14, "O_O_bonds": 0}, "structure_from_the_learned_potentials": {"cell_angstrom": [10.5, 10.5, 30.0], "elements": "O O O O O Si Si O Si Si Si O Si Si O O O Si O Si Si O O Si Si Si O O O O O Si O O O O O O O O Si O O O Si O O O O O O O O Si O O O Si Si O Si Si Si O Si O Si O O O O O Hf O O O Hf O Hf O O O O O O O Hf O O O Hf Hf O O O O Hf O O O O O O Hf Hf O Hf O Hf O O Hf O O Hf Hf O O Hf O Hf O Hf O Hf O Hf O O Hf O Hf O O Hf O O O O O O O Hf Hf O O O O La O Bi Bi La Bi La O O O O Bi O O La O", "tags": "10101100000011110010110100110001001100111010000101011100101101001011011021122222121211221221222121211111111222211122211221121112221212122121121111111111111111111111", "positions_angstrom": [[9.826, 5.791, 12.836], [6.463, 9.793, 5.474], [7.344, 5.208, 12.62], [7.145, 3.904, 5.855], [4.687, 5.047, 12.06], [9.422, 0.856, 9.256], [5.062, 9.721, 6.312], [4.737, 3.018, 6.398], [2.286, 0.317, 6.392], [1.471, 7.931, 7.661], [6.609, 5.971, 8.747], [3.157, 4.156, 8.128], [3.037, 5.179, 12.146], [8.86, 4.622, 12.176], [1.417, 8.321, 9.272], [2.166, 4.124, 12.949], [5.326, 6.929, 8.373], [5.747, 4.28, 6.59], [2.693, 6.692, 12.675], [3.699, 2.698, 7.588], [1.436, 9.758, 10.121], [4.413, 1.621, 11.399], [3.79, 0.089, 5.756], [3.473, 0.582, 15.382], [8.681, 3.822, 6.423], [6.807, 9.943, 8.741], [10.389, 10.291, 10.013], [0.164, 2.016, 15.987], [4.597, 8.189, 6.202], [6.177, 4.528, 8.141], [0.676, 4.201, 8.767], [3.53, 1.579, 10.056], [8.748, 3.639, 8.043], [8.982, 10.395, 5.535], [9.246, 3.294, 12.941], [6.656, 5.82, 10.311], [1.889, 9.407, 7.104], [8.011, 6.479, 8.027], [9.758, 2.252, 9.973], [7.801, 0.645, 9.28], [2.164, 4.128, 9.424], [4.516, 2.015, 8.807], [1.607, 5.451, 20.375], [9.978, 0.842, 7.751], [9.97, 1.032, 6.135], [5.452, 10.163, 7.851], [8.366, 7.775, 5.712], [2.358, 2.698, 10.16], [2.732, 6.909, 7.409], [1.621, 9.363, 11.673], [0.962, 0.732, 5.528], [6.067, 1.185, 13.621], [4.854, 9.783, 12.269], [2.818, 5.327, 16.791], [9.45, 2.54, 5.776], [2.49, 1.681, 7.265], [5.935, 7.402, 12.177], [7.912, 9.303, 6.053], [6.193, 8.982, 11.813], [6.453, 9.179, 10.175], [9.066, 6.73, 6.767], [6.069, 5.837, 11.803], [4.341, 6.862, 7.063], [4.889, 5.607, 6.158], [4.73, 0.841, 12.787], [9.337, 5.275, 6.085], [9.705, 3.732, 9.343], [7.373, 9.374, 12.864], [0.046, 7.358, 7.097], [2.498, 5.258, 10.533], [9.139, 4.667, 10.546], [7.828, 9.237, 7.687], [9.586, 9.366, 22.986], [0.294, 8.242, 13.642], [4.2, 5.996, 20.898], [0.199, 0.616, 22.706], [6.917, 7.616, 24.077], [5.766, 2.366, 24.516], [4.327, 2.364, 22.996], [2.958, 9.358, 24.459], [6.897, 8.847, 20.341], [0.514, 5.867, 24.522], [9.98, 2.327, 20.861], [5.767, 5.87, 24.516], [0.682, 0.922, 18.221], [6.963, 8.35, 15.575], [6.918, 4.117, 24.082], [2.957, 5.861, 24.47], [4.376, 9.312, 20.949], [0.199, 4.114, 22.709], [9.583, 2.366, 22.989], [3.418, 4.2, 20.144], [2.921, 0.615, 22.511], [5.446, 4.114, 22.7], [2.958, 2.357, 24.475], [3.131, 4.396, 18.104], [9.585, 5.866, 22.985], [1.794, 2.837, 19.623], [0.514, 2.364, 24.526], [9.128, 10.221, 14.836], [5.702, 0.57, 19.193], [1.486, 9.649, 20.527], [3.191, 1.623, 16.585], [0.012, 4.151, 19.902], [6.918, 10.362, 14.887], [1.728, 6.579, 17.002], [8.544, 7.55, 20.257], [5.448, 7.612, 22.691], [4.329, 5.862, 22.996], [2.924, 7.602, 22.51], [8.205, 2.37, 24.454], [1.82, 7.578, 20.485], [9.336, 5.694, 20.891], [0.087, 7.513, 19.434], [1.666, 7.612, 24.095], [1.664, 4.111, 24.102], [8.174, 4.116, 22.497], [5.516, 7.805, 18.092], [5.218, 7.64, 20.08], [8.174, 0.62, 22.497], [6.915, 0.617, 24.079], [8.354, 3.946, 19.082], [0.077, 0.527, 20.081], [8.205, 9.367, 24.447], [1.594, 2.725, 17.483], [8.692, 0.627, 18.892], [7.392, 0.318, 20.453], [2.922, 4.104, 22.518], [0.515, 9.364, 24.523], [4.331, 9.363, 22.988], [2.698, 0.203, 9.73], [1.666, 0.612, 24.097], [3.192, 7.829, 19.138], [0.202, 7.617, 22.701], [7.176, 4.323, 20.562], [5.766, 9.366, 24.509], [8.206, 5.87, 24.449], [10.31, 9.089, 16.93], [8.176, 7.614, 22.494], [9.301, 9.539, 20.855], [7.039, 2.268, 20.636], [5.444, 0.616, 22.694], [9.592, 0.483, 16.828], [10.297, 7.212, 17.371], [2.245, 9.947, 15.342], [3.476, 1.103, 13.813], [8.373, 7.291, 18.228], [9.395, 6.309, 15.805], [6.574, 2.382, 18.164], [4.12, 2.409, 20.921], [0.925, 7.274, 11.796], [3.599, 0.551, 19.983], [3.525, 8.292, 16.85], [6.81, 6.68, 16.933], [0.355, 4.078, 14.438], [5.476, 4.096, 19.414], [6.828, 6.349, 20.334], [0.26, 4.192, 17.97], [4.098, 6.155, 16.255], [0.66, 10.286, 13.822], [2.123, 4.161, 15.907], [7.579, 0.985, 16.416], [8.608, 7.538, 14.035], [4.862, 10.237, 15.659]]}, "structure_after_r2SCAN": {"cell_angstrom": [10.5, 10.5, 30.0], "elements": "O O O O O Si Si O Si Si Si O Si Si O O O Si O Si Si O O Si Si Si O O O O O Si O O O O O O O O Si O O O Si O O O O O O O O Si O O O Si Si O Si Si Si O Si O Si O O O O O Hf O O O Hf O Hf O O O O O O O Hf O O O Hf Hf O O O O Hf O O O O O O Hf Hf O Hf O Hf O O Hf O O Hf Hf O O Hf O Hf O Hf O Hf O Hf O O Hf O Hf O O Hf O O O O O O O Hf Hf O O O O La O Bi Bi La Bi La O O O O Bi O O La O", "tags": "10101100000011110010110100110001001100111010000101011100101101001011011021122222121211221221222121211111111222211122211221121112221212122121121111111111111111111111", "positions_angstrom": [[9.95, 5.704, 12.702], [6.463, 9.793, 5.474], [7.408, 5.281, 12.591], [7.145, 3.904, 5.855], [4.759, 4.841, 12.048], [9.429, 0.84, 9.264], [5.062, 9.721, 6.312], [4.737, 3.018, 6.398], [2.286, 0.317, 6.392], [1.471, 7.931, 7.661], [6.609, 5.971, 8.747], [3.157, 4.156, 8.128], [3.122, 5.087, 12.142], [8.881, 4.61, 12.107], [1.418, 8.308, 9.258], [2.146, 4.112, 12.906], [5.326, 6.929, 8.373], [5.747, 4.28, 6.59], [2.896, 6.623, 12.671], [3.699, 2.698, 7.588], [1.443, 9.738, 10.105], [4.357, 1.569, 11.413], [3.79, 0.089, 5.756], [3.583, 0.182, 15.339], [8.681, 3.822, 6.423], [6.807, 9.943, 8.741], [10.393, 10.264, 10.006], [0.244, 1.272, 15.664], [4.597, 8.189, 6.202], [6.177, 4.528, 8.141], [0.676, 4.201, 8.767], [3.514, 1.559, 10.044], [8.748, 3.639, 8.043], [8.982, 10.395, 5.535], [9.178, 3.25, 12.855], [6.687, 5.757, 10.292], [1.889, 9.407, 7.104], [8.011, 6.479, 8.027], [9.78, 2.239, 9.967], [7.805, 0.629, 9.3], [2.168, 4.118, 9.422], [4.516, 2.015, 8.807], [1.442, 4.77, 19.978], [9.978, 0.842, 7.751], [9.97, 1.032, 6.135], [5.452, 10.163, 7.851], [8.366, 7.775, 5.712], [2.345, 2.678, 10.14], [2.732, 6.909, 7.409], [1.683, 9.337, 11.637], [0.962, 0.732, 5.528], [6.082, 0.989, 13.551], [4.818, 9.687, 12.158], [2.804, 4.613, 16.377], [9.45, 2.54, 5.776], [2.49, 1.681, 7.265], [5.707, 7.295, 12.021], [7.912, 9.303, 6.053], [6.117, 8.832, 11.697], [6.44, 9.095, 10.097], [9.066, 6.73, 6.767], [6.065, 5.754, 11.769], [4.341, 6.862, 7.063], [4.889, 5.607, 6.158], [4.719, 0.712, 12.743], [9.337, 5.275, 6.085], [9.713, 3.713, 9.329], [7.345, 9.126, 12.707], [0.046, 7.358, 7.097], [2.58, 5.229, 10.521], [9.114, 4.663, 10.485], [7.828, 9.237, 7.687], [9.427, 8.65, 22.574], [0.538, 8.092, 13.643], [3.975, 5.386, 20.464], [0.04, -0.1, 22.295], [6.759, 6.9, 23.665], [5.607, 1.65, 24.105], [4.168, 1.648, 22.585], [2.799, 8.642, 24.047], [6.763, 8.134, 19.943], [0.355, 5.151, 24.11], [9.837, 1.626, 20.462], [5.608, 5.154, 24.105], [0.62, 0.259, 17.943], [6.978, 7.924, 15.322], [6.759, 3.401, 23.67], [2.798, 5.145, 24.058], [4.166, 8.526, 20.531], [0.041, 3.399, 22.298], [9.424, 1.651, 22.577], [3.246, 3.526, 19.802], [2.762, -0.101, 22.1], [5.288, 3.398, 22.289], [2.799, 1.641, 24.064], [3.019, 3.82, 17.78], [9.426, 5.151, 22.573], [1.648, 2.22, 19.271], [0.356, 1.648, 24.114], [9.084, 9.855, 14.591], [5.524, -0.263, 18.815], [1.372, 8.907, 20.164], [3.471, 1.144, 16.647], [-0.168, 3.461, 19.471], [6.897, 9.998, 14.67], [1.638, 5.83, 16.394], [8.436, 6.843, 19.878], [5.289, 6.897, 22.279], [4.17, 5.146, 22.584], [2.765, 6.886, 22.099], [8.046, 1.654, 24.042], [1.828, 6.85, 20.076], [9.2, 4.995, 20.496], [0.023, 6.82, 19.078], [1.507, 6.896, 23.684], [1.506, 3.395, 23.69], [8.015, 3.4, 22.086], [5.458, 7.098, 17.633], [5.131, 6.931, 19.604], [8.015, -0.096, 22.085], [6.756, -0.099, 23.668], [8.33, 3.313, 18.701], [-0.05, -0.21, 19.776], [8.046, 8.651, 24.035], [1.544, 2.072, 17.189], [8.661, -0.202, 18.571], [7.254, -0.391, 20.02], [2.763, 3.388, 22.106], [0.356, 8.648, 24.112], [4.172, 8.647, 22.576], [2.687, 0.192, 9.682], [1.508, -0.104, 23.686], [3.051, 7.17, 18.576], [0.043, 6.901, 22.29], [7.089, 3.608, 20.121], [5.608, 8.65, 24.098], [8.047, 5.154, 24.037], [10.164, 8.434, 16.513], [8.017, 6.898, 22.083], [9.178, 8.786, 20.492], [6.858, 1.556, 20.09], [5.286, -0.1, 22.283], [9.501, -0.114, 16.612], [10.286, 6.594, 17.071], [2.327, 9.623, 15.294], [3.508, 0.885, 13.842], [8.326, 6.617, 17.844], [9.334, 5.746, 15.5], [5.944, 1.675, 17.754], [3.971, 1.674, 20.484], [1.117, 7.207, 11.787], [3.397, -0.22, 19.599], [3.529, 7.588, 16.314], [6.835, 6.088, 16.447], [0.259, 3.938, 14.402], [5.325, 3.479, 19.053], [6.7, 5.64, 19.904], [0.193, 3.526, 17.513], [4.093, 5.402, 15.828], [0.758, 10.202, 13.822], [2.18, 3.35, 15.561], [7.542, 0.553, 16.234], [8.825, 7.438, 13.939], [4.938, 9.789, 15.466]]}, "run_times": ["melt and quench of 2 cells with the learned potential PET-MAD, 64 runs (164 atoms): 2,328 to 7,603 s each on 4 vCPUs (AMD EPYC, Intel Xeon).", "r²SCAN relaxation, 128 runs (164 atoms): 131 to 1,027 s each on 16 vCPUs (AMD EPYC, Intel Xeon).", "HSE06 single point, 4 runs (164 atoms): 417 to 1,067 s each on 16 vCPUs (AMD EPYC, Intel Xeon)."]}